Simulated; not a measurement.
{"property": "how strain changes a hop's barrier", "host": "fcc Ir", "formula": "Ir", "defect": "Ag on a site of Ir paired with a vacancy of Ir", "symbol": "Ag_Ir–v_Ir", "method": "Plane-wave PAW DFT, in a supercell of 108 sites with 4×4×4 k-points, Methfessel–Paxton smearing of 0.2 eV and the defect's own symmetry, at 0 K and without vibrations, dispersion or spin–orbit coupling. The starts are the lowest form and the highest saddle of the lowest path for long-range travel that a search with elastic bands had found in r²SCAN, without strain and with an older build. That path keeps the vacancy within 3.9 Å of the guest. PBEsol relaxed the atoms to 0.005 eV/Å without strain, and to 0.01 at each strain of the series. The saddle, to twice those forces, came from a minimum-mode search on 2×2×2 k-points that tested its curvature and order once but not its ends, and was mostly followed by relaxations across that mode and our own Newton steps along it. r²SCAN and RPBE each moved the atoms again, without strain. Each method has its own lattice and elastic constants, and its cutoff's middle is 390 eV in PBEsol, 570 eV in r²SCAN and 390 eV in RPBE. Each relaxed cell was searched for lower electronic states of that symmetry. A strained one starts from the unstrained structure and magnetic order, so another form may come lower under strain. Dipoles come from the stress less the perfect supercell's, averaged over the defect's own symmetry.", "known_error": "This kind missed its check against measurements. The main methods missed five measured migration volumes, all small and four of them in metals, by 93% of their mean size on average, and one in its sign. PBEsol came within 15% on average of ten activation volumes of diffusion in Cu, Ag, Au and Al, but those are mostly the vacancy's formation. Five interstitials' anisotropies at rest in bcc metals came within 4% on average, though four were measured only as one range. No compound or saddle's anisotropy was checked. The k-mesh suits the barrier and the migration volume, in which its error mostly cancels, but is coarse for each state's own relaxation volume and dipole. ", "definitions": "Strain and stress are positive in tension. The conventional cell's a lies along x and its b in the plane of x and y, and tensors are listed as xx, yy, zz, yz, xz and xy. The elastic dipole is minus the formation energy's slope in the strain, with the atoms' chemical potentials fixed. The relaxation volume is that energy's slope in the pressure, where 1 Å³ is 6.24 meV/GPa. It's the crystal's change of volume at a fixed number of sites. An atom's listed neighbours are only its nearest, and may leave out bonds that are over about a tenth longer. So these volumes and the series leave out the new site that a vacancy's atom may take elsewhere, which its formation volume and enthalpy would include. The barrier is the saddle's energy over the lowest form's, which needn't lie beside it, and leaves out the defect's formation. The migration dipole is the saddle's less the mean over the lowest form's orientations, and a positive migration volume means that pressure raises the barrier. Under biaxial strain the crystal is a film on the named plane with a free face, and under uniaxial stress a bar along the named direction with free sides, both by linear elasticity. Slopes are for the printed orientation under each equivalent plane or direction. The series takes at each sign the one that lowers the energy most, as if the defect could turn, and does so for the form and the saddle separately, so it gives the easiest copy of this hop, which needn't be enough for long-range travel. The barrier's slopes hold only while a strain splits the lowest form's orientations by less than kT.", "notes": ["The series changes the barrier by more than the margin at which the search met another form. No such rival was strained, so at the larger strains this needn't be the barrier to travel."], "host_crystal": {"space_group": "Fm-3m", "a_b_c_Å": {"PBEsol": [3.83, 3.83, 3.83], "r²SCAN": [3.845, 3.845, 3.845], "RPBE": [3.886, 3.886, 3.886]}, "volume_per_atom_Å3": {"PBEsol": 14.05, "r²SCAN": 14.21, "RPBE": 14.67}, "bulk_modulus_GPa": {"PBEsol": 387, "r²SCAN": 378, "RPBE": 332}, "elastic_constants_in_PBEsol_GPa": {"C11": 649, "C12": 257, "C44": 286}}, "lowest_form": {"structure_in_PBEsol": {"point_group_within_0.04_Å": "mm2", "in_words": "One Ag has 11 Ir at 2.69 to 2.86 Å, and lies on a site of Ir, which in the perfect crystal has 12 neighbours at a mean 2.71 Å. A site of Ir, which in the perfect crystal has 12 neighbours at a mean 2.71 Å, is empty, with 1 Ag at 2.58 Å and 11 Ir at 2.66 to 2.73 Å from its middle.", "nearest_atoms_Å": ["Ag -0.91 -0.91 0.00", "Ir -0.98 2.78 0.00", "Ir 2.78 -0.98 0.00", "Ir 2.79 2.79 0.00", "Ir 0.91 2.80 1.89", "Ir 2.80 0.91 1.89", "Ir 0.91 2.80 -1.89", "Ir 2.80 0.91 -1.89", "Ir 0.95 -0.99 1.95", "Ir -0.99 0.95 1.95", "Ir 0.95 -0.99 -1.95", "Ir -0.99 0.95 -1.95", "Ir -2.92 0.94 0.00", "Ir 0.94 -2.92 0.00", "Ir -2.93 -1.00 1.93", "Ir -1.00 -2.93 1.93", "Ir -2.93 -1.00 -1.93", "Ir -1.00 -2.93 -1.93", "Ir -2.93 -2.93 0.00"]}, "Bader_charges_and_volumes_in_PBEsol": "Ag +0.14 e and 13.8 Å³", "elastic_dipole_eV": {"PBEsol": [-7.9, -7.9, -5.9, 0.0, 0.0, -0.9], "r²SCAN": [-7.4, -7.4, -5.2, 0.0, 0.0, -1.0], "RPBE": [-5.9, -5.9, -3.7, 0.0, 0.0, -1.1]}, "relaxation_volume_Å3": {"PBEsol": -3.0, "r²SCAN": -2.8, "RPBE": -2.5}}, "saddle": {"structure_in_PBEsol": {"point_group_within_0.04_Å": "m", "in_words": "One Ag has 12 Ir at 2.70 to 2.93 Å, and lies on a site of Ir, which in the perfect crystal has 12 neighbours at a mean 2.71 Å. One Ir lies between the sites, with 4 Ir at 2.46 to 2.50 Å. A site of Ir, which in the perfect crystal has 12 neighbours at a mean 2.71 Å, is empty, with 1 Ag at 2.57 Å and 10 Ir at 2.58 to 2.84 Å from its middle. A site of Ir, which in the perfect crystal has 12 neighbours at a mean 2.71 Å, is empty, with 11 Ir at 2.57 to 2.84 Å from its middle.", "nearest_atoms_Å": ["Ag -2.08 -0.67 0.00", "Ir 0.69 0.28 0.00", "Ir 1.69 1.19 2.06", "Ir 1.69 1.19 -2.06", "Ir -0.25 -0.79 2.05", "Ir -0.25 -0.79 -2.05", "Ir 3.45 1.08 0.00", "Ir 1.58 2.95 0.00", "Ir -0.18 -2.62 0.00", "Ir -2.16 3.03 0.00", "Ir 3.54 -2.66 0.00", "Ir -2.18 1.19 1.95", "Ir -0.28 3.06 1.91", "Ir 3.56 -0.78 1.91", "Ir -2.18 1.19 -1.95", "Ir -0.28 3.06 -1.91", "Ir 3.56 -0.78 -1.91", "Ir 1.67 -2.67 1.91", "Ir 1.67 -2.67 -1.91", "Ir -4.11 1.18 0.00"]}, "Bader_charges_and_volumes_in_PBEsol": "Ag +0.14 e and 13.3 Å³; Ir +0.06 e and 17.0 Å³", "elastic_dipole_eV": {"PBEsol": [-4.3, -6.9, 13.1, 0.0, 0.0, -4.0], "r²SCAN": [-3.3, -5.7, 13.8, 0.0, 0.0, -4.5], "RPBE": [-2.2, -4.7, 13.6, 0.0, 0.0, -4.1]}, "relaxation_volume_Å3": {"PBEsol": 0.3, "r²SCAN": 0.7, "RPBE": 1.1}}, "hop": {"largest_moves_between_its_ends": "Ir by (-1.8, 1.9, 0.0) Å", "barrier_eV": {"PBEsol": 2.81, "r²SCAN": 2.7, "RPBE": 2.53}, "migration_dipole_eV": {"PBEsol": [2.9, 0.3, 20.3, 0.0, 0.0, -4.0], "r²SCAN": [3.4, 0.9, 20.4, 0.0, 0.0, -4.5], "RPBE": [2.9, 0.5, 18.8, 0.0, 0.0, -4.1]}, "migration_volume_Å3": {"PBEsol": 3.3, "r²SCAN": 3.5, "RPBE": 3.6}, "slopes_of_the_barrier": {"meV_per_%_of_biaxial_strain": {"(1 1 1), (1 1 -1)": {"PBEsol": -158, "r²SCAN": -168, "RPBE": -152}, "(1 -1 -1), (1 -1 1)": {"PBEsol": -77, "r²SCAN": -77, "RPBE": -70}}, "meV_per_%_of_strain_under_uniaxial_stress": {"[1 0 0]": {"PBEsol": 29, "r²SCAN": 26, "RPBE": 24}, "[0 1 0]": {"PBEsol": 63, "r²SCAN": 57, "RPBE": 55}, "[0 0 1]": {"PBEsol": -194, "r²SCAN": -192, "RPBE": -178}}}, "classical_rates_with_an_assumed_prefactor_of_1e13_per_s": {"at_400_°C": {"log10_of_hops_per_s": {"PBEsol": -8.1, "r²SCAN": -7.2, "RPBE": -5.9}, "factor_at_1_GPa_of_pressure": {"PBEsol": 0.7, "r²SCAN": 0.69, "RPBE": 0.68}, "range_of_the_methods_in_decades": 2.1}}}, "agreement_of_the_methods": "Each of the defect's volumes and slopes has 3 methods. Of the 8 that aren't close to zero, they agree on every sign, and their range is a median 11% of the largest size.", "series_in_PBEsol": {"hydrostatic_pressure": {"volume_change_%": [-1.5, 0.0, 1.5], "pressure_GPa": [6.04, 0.0, -5.57], "lowest_form": {"mean_distance_from_Ag_to_its_11_nearest_Ir_Å": [2.736, 2.754, 2.772], "mean_distance_from_an_empty_site_of_Ir_to_its_neighbours_Å": [2.663, 2.68, 2.698]}, "saddle": {"mean_distance_from_Ag_to_its_12_nearest_Ir_Å": [2.762, 2.779, 2.797], "mean_distance_from_an_empty_site_of_Ir_to_its_neighbours_less_any_that_has_left_its_site_Å": [2.709, 2.725, 2.741]}, "barrier_eV": [2.934, 2.815, 2.698]}, "biaxial_strain_on_(1 1 1)_unless_another_is_named": {"strain_%": [-2.0, -1.0, 0.0, 1.0, 2.0], "stress_GPa": [-19.63, -9.21, 0.0, 8.11, 15.22], "volume_change_per_unit_strain": 1.49, "lowest_form": {"plane": ["(1 -1 -1)", "(1 -1 -1)", null, "(1 1 1)", "(1 1 1)"], "mean_distance_from_Ag_to_its_11_nearest_Ir_Å": [2.724, 2.739, 2.754, 2.774, 2.797], "mean_distance_from_an_empty_site_of_Ir_to_its_neighbours_Å": [2.647, 2.664, 2.68, 2.699, 2.719]}, "saddle": {"plane": ["(1 -1 -1)", "(1 -1 -1)", null, "(1 1 1)", "(1 1 1)"], "mean_distance_from_Ag_to_its_12_nearest_Ir_Å": [2.748, 2.763, 2.779, 2.798, 2.819], "mean_distance_from_an_empty_site_of_Ir_to_its_neighbours_less_any_that_has_left_its_site_Å": [2.692, 2.708, 2.725, 2.74, 2.756]}, "barrier_eV": [2.914, 2.884, 2.815, 2.661, 2.495]}, "uniaxial_stress_along_[1 0 0]_unless_another_is_named": {"strain_%": [-1.0, 0.0, 1.0], "stress_GPa": [-5.1, 0.0, 4.96], "volume_change_per_unit_strain": 0.43, "lowest_form": {"direction": ["[1 0 0]", null, "[0 0 1]"], "mean_distance_from_Ag_to_its_11_nearest_Ir_Å": [2.75, 2.754, 2.762], "mean_distance_from_an_empty_site_of_Ir_to_its_neighbours_Å": [2.675, 2.68, 2.685]}, "saddle": {"direction": ["[0 1 0]", null, "[0 0 1]"], "mean_distance_from_Ag_to_its_12_nearest_Ir_Å": [2.775, 2.779, 2.785], "mean_distance_from_an_empty_site_of_Ir_to_its_neighbours_less_any_that_has_left_its_site_Å": [2.72, 2.725, 2.729]}, "barrier_eV": [2.75, 2.815, 2.638]}}, "run_times": ["PBEsol relaxation and search for lower states of the perfect supercell, in the DFT code (108 atoms): 64 s on 32 vCPUs (AMD EPYC).", "PBEsol relaxation and search for lower states, in the DFT code (107 atoms): 332 s on 32 vCPUs (AMD EPYC).", "PBEsol relaxations and searches for lower states under strain of the perfect supercell, in the DFT code, 6 runs (108 atoms): 132 to 537 s each on 32 vCPUs (AMD EPYC).", "PBEsol relaxations and searches for lower states under strain, in the DFT code, 3 runs (107 atoms): 780 to 2,309 s each on 32 vCPUs (Intel Xeon).", "PBEsol saddle search, in the DFT code (107 atoms): 322 s on 32 vCPUs (AMD EPYC).", "PBEsol saddle search and search for lower states, in the DFT code (107 atoms): 784 s on 32 vCPUs (Intel Xeon).", "PBEsol saddle searches and searches for lower states under strain, in the DFT code, 3 runs (107 atoms): 1,412 to 4,717 s each on 32 vCPUs (Intel Xeon).", "PBEsol saddle searches and searches for lower states under strain, in the DFT code, in which at least one calculation stopped for want of memory (107 atoms): 1,578 s on 32 vCPUs (AMD EPYC).", "r²SCAN relaxation and search for lower states of the perfect supercell, in the DFT code (108 atoms): 136 s on 32 vCPUs (AMD EPYC).", "r²SCAN relaxation and search for lower states, in the DFT code (107 atoms): 1,740 s on 32 vCPUs (AMD EPYC 9755).", "r²SCAN saddle search and search for lower states, in the DFT code (107 atoms): 5,736 s on 32 vCPUs (Intel Xeon).", "RPBE relaxation and search for lower states of the perfect supercell, in the DFT code (108 atoms): 66 s on 32 vCPUs (AMD EPYC).", "RPBE relaxation and search for lower states, in the DFT code (107 atoms): 592 s on 32 vCPUs (AMD EPYC 9755).", "RPBE saddle search and search for lower states, in the DFT code (107 atoms): 1,188 s on 32 vCPUs (AMD EPYC 9755)."]}